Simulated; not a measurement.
{"formula": "Fe5Si3O12", "space_group": "Cc", "property": "dielectric response", "method": {"name": "r²SCAN+U (U = 2.5 eV on Fe) finite displacements for the vibrations and the Born charges, by forces and Berry phases, and HSE06 perturbation theory for the electronic permittivity, at 0 K, in its magnetic order and averaged over that order's domains", "program": "dft", "known_error": "In our tests of this method on magnetic insulators in which HSE06 gave a value, most of them with a U, the electronic permittivity was typically 5% from the measured one (12 crystals, whose mean errors reached 10%), and the static one typically 7% (15, many measured at room temperature, whose mean errors reached 21%)."}, "notes": ["Perturbation theory here doesn't take r²SCAN with spin, so the electronic permittivity is HSE06's, on the same structure.", "The indices and the reflectance, at normal incidence, hold well below the gap and above the vibrations, and the polarisability is by Clausius and Mossotti's relation. A single permittivity is a mean over directions, and the single index and the reflectance follow from the mean electronic permittivity. The principal indices are listed lowest first, and the birefringence is their spread.", "Tensors have x along a and y in the plane of a and b, and a Born tensor is that of the atom at its site's listed position, with a row for each direction of the field. An element's sites are numbered in the structure's order.", "The listed frequencies are harmonic, at Γ and transverse, with each degenerate set given once. Stability away from Γ wasn't calculated.", "The static permittivity is for a cell that keeps its shape, so it leaves out any part from a piezoelectric strain.", "The remaining notes are on the crystal's structure and ground state.", "The crystal's structure is within 0.1 Å of space group R-3c.", "In our tests on oxides, the gap in r²SCAN with a U missed measured ones by 0.5 eV on average, and was about as often too wide as too narrow.", "r²SCAN+U can choose the wrong magnetic order, or give one to a crystal that really has none.", "With a U, an order of the d orbitals can distort a crystal far more than it really does."], "values": {"static_permittivity": 18.2, "electronic_permittivity": 3.88, "ionic_permittivity": 14.4, "refractive_index": 1.97, "principal_refractive_indices": [1.967, 1.97, 1.971], "birefringence": 0.005, "reflectance_below_the_gap": 0.107, "electronic_polarisability_Å3_per_formula_unit": 23.7, "static_permittivity_tensor": [[18.2, 0, -0.3], [0, 18.4, 0], [-0.3, 0, 18.1]], "electronic_permittivity_tensor": [[3.88, 0, 0.01], [0, 3.88, 0], [0.01, 0, 3.88]], "born_charges_e": [{"site": "Fe1", "mean": 3.74, "tensor": [[3.73, 0.16, 0.08], [-0.15, 3.81, -0.11], [0.08, 0.12, 3.67]]}, {"site": "Fe2", "mean": 2.44, "tensor": [[2.5, 0, -0.02], [0, 2.32, -0.01], [0.01, -0.01, 2.52]]}, {"site": "Fe3", "mean": 2.47, "tensor": [[2.55, 0.03, 0], [0, 2.5, 0.02], [0.01, 0.01, 2.36]]}, {"site": "Fe4", "mean": 2.45, "tensor": [[2.41, -0.05, 0.04], [-0.03, 2.47, 0.09], [0.06, 0.05, 2.48]]}, {"site": "Fe5", "mean": 2.45, "tensor": [[2.43, -0.08, -0.07], [-0.07, 2.47, -0.04], [-0.09, -0.02, 2.47]]}, {"site": "Fe6", "mean": 3.74, "tensor": [[3.76, 0.17, 0.01], [-0.16, 3.8, 0.12], [-0.01, -0.11, 3.65]]}, {"site": "Fe7", "mean": 3.73, "tensor": [[3.71, 0.06, 0.19], [0.05, 3.76, 0.1], [-0.13, -0.14, 3.74]]}, {"site": "Fe8", "mean": 2.45, "tensor": [[2.42, -0.08, -0.06], [-0.06, 2.48, -0.07], [-0.08, -0.03, 2.46]]}, {"site": "Fe9", "mean": 2.46, "tensor": [[2.42, -0.05, 0.04], [-0.06, 2.5, 0.04], [0.03, 0.05, 2.46]]}, {"site": "Fe10", "mean": 3.74, "tensor": [[3.74, 0.06, -0.12], [0.04, 3.74, -0.13], [0.22, 0.09, 3.72]]}, {"site": "Si1", "mean": 3.49, "tensor": [[3.29, -0.23, -0.29], [0.29, 3.61, -0.33], [0.26, -0.32, 3.59]]}, {"site": "Si2", "mean": 3.49, "tensor": [[3.26, -0.28, 0.27], [0.25, 3.58, 0.32], [-0.26, 0.33, 3.63]]}, {"site": "Si3", "mean": 3.49, "tensor": [[3.93, 0.02, -0.02], [0.03, 3.28, -0.38], [-0.03, 0.37, 3.28]]}, {"site": "Si4", "mean": 3.49, "tensor": [[3.92, 0, 0], [0.01, 3.28, -0.39], [0, 0.36, 3.26]]}, {"site": "Si5", "mean": 3.49, "tensor": [[3.27, -0.26, 0.29], [0.27, 3.59, 0.31], [-0.25, 0.33, 3.61]]}, {"site": "Si6", "mean": 3.49, "tensor": [[3.28, -0.24, -0.28], [0.27, 3.59, -0.33], [0.27, -0.33, 3.6]]}, {"site": "O1", "mean": -2.12, "tensor": [[-1.78, -0.1, 0.09], [-0.12, -2.72, -0.32], [-0.06, -0.4, -1.86]]}, {"site": "O2", "mean": -2.1, "tensor": [[-2.59, -0.38, -0.16], [-0.27, -1.95, -0.16], [-0.22, -0.09, -1.77]]}, {"site": "O3", "mean": -2.11, "tensor": [[-2.62, -0.21, 0.41], [-0.24, -1.78, 0.11], [0.28, 0.18, -1.93]]}, {"site": "O4", "mean": -2.12, "tensor": [[-1.94, 0.23, -0.28], [0.21, -2.14, 0.49], [-0.41, 0.39, -2.27]]}, {"site": "O5", "mean": -2.1, "tensor": [[-2.59, -0.4, 0.16], [-0.28, -1.95, 0.16], [0.22, 0.1, -1.76]]}, {"site": "O6", "mean": -2.11, "tensor": [[-1.74, -0.11, -0.08], [-0.14, -2.68, 0.31], [0.06, 0.39, -1.9]]}, {"site": "O7", "mean": -2.11, "tensor": [[-1.94, -0.3, -0.25], [-0.41, -2.28, -0.36], [-0.23, -0.48, -2.13]]}, {"site": "O8", "mean": -2.11, "tensor": [[-2.62, -0.24, -0.41], [-0.26, -1.77, -0.02], [-0.28, -0.12, -1.95]]}, {"site": "O9", "mean": -2.1, "tensor": [[-1.71, 0.05, 0.1], [-0.07, -1.92, 0.34], [0.13, 0.3, -2.68]]}, {"site": "O10", "mean": -2.11, "tensor": [[-1.98, 0.3, 0.23], [0.38, -2.26, -0.38], [0.22, -0.49, -2.08]]}, {"site": "O11", "mean": -2.1, "tensor": [[-1.74, 0.06, -0.11], [-0.06, -1.89, -0.32], [-0.13, -0.27, -2.68]]}, {"site": "O12", "mean": -2.11, "tensor": [[-1.99, -0.23, 0.29], [-0.22, -2.09, 0.52], [0.38, 0.41, -2.27]]}, {"site": "O13", "mean": -2.11, "tensor": [[-1.94, -0.23, 0.29], [-0.23, -2.11, 0.52], [0.4, 0.41, -2.27]]}, {"site": "O14", "mean": -2.1, "tensor": [[-1.72, 0.05, -0.11], [-0.07, -1.91, -0.33], [-0.16, -0.29, -2.67]]}, {"site": "O15", "mean": -2.1, "tensor": [[-2.0, 0.3, 0.21], [0.37, -2.25, -0.36], [0.2, -0.49, -2.04]]}, {"site": "O16", "mean": -2.11, "tensor": [[-1.72, 0.05, 0.1], [-0.07, -1.9, 0.39], [0.13, 0.32, -2.7]]}, {"site": "O17", "mean": -2.11, "tensor": [[-2.63, -0.24, -0.41], [-0.27, -1.78, -0.04], [-0.27, -0.12, -1.93]]}, {"site": "O18", "mean": -2.11, "tensor": [[-1.92, -0.31, -0.24], [-0.41, -2.28, -0.36], [-0.23, -0.48, -2.14]]}, {"site": "O19", "mean": -2.12, "tensor": [[-1.76, -0.11, -0.08], [-0.13, -2.7, 0.29], [0.06, 0.35, -1.91]]}, {"site": "O20", "mean": -2.11, "tensor": [[-2.6, -0.4, 0.2], [-0.29, -1.95, 0.16], [0.25, 0.1, -1.78]]}, {"site": "O21", "mean": -2.11, "tensor": [[-1.98, 0.2, -0.29], [0.19, -2.08, 0.5], [-0.38, 0.37, -2.26]]}, {"site": "O22", "mean": -2.11, "tensor": [[-2.66, -0.22, 0.41], [-0.23, -1.75, 0.07], [0.28, 0.14, -1.91]]}, {"site": "O23", "mean": -2.12, "tensor": [[-2.65, -0.39, -0.21], [-0.28, -1.95, -0.12], [-0.25, -0.03, -1.75]]}, {"site": "O24", "mean": -2.12, "tensor": [[-1.78, -0.1, 0.09], [-0.12, -2.7, -0.31], [-0.06, -0.38, -1.86]]}], "infrared_active_frequencies_cm-1": [75, 78, 84, 84, 89, 91, 91, 93, 94, 96, 101, 102, 107, 109, 110, 113, 114, 115, 116, 117, 118, 119, 120, 124, 125, 146, 147, 149, 150, 150, 151, 154, 154, 156, 156, 158, 159, 161, 163, 166, 166, 167, 168, 168, 169, 184, 184, 187, 193, 193, 199, 205, 205, 205, 206, 209, 209, 210, 211, 213, 214, 215, 216, 226, 234, 235, 235, 236, 236, 237, 237, 240, 246, 253, 253, 257, 257, 258, 259, 261, 262, 268, 277, 277, 277, 284, 284, 286, 288, 288, 292, 292, 294, 295, 295, 296, 297, 306, 306, 309, 312, 313, 314, 314, 315, 316, 321, 327, 328, 333, 333, 335, 336, 337, 338, 340, 341, 341, 342, 344, 344, 347, 350, 350, 354, 366, 372, 372, 380, 384, 385, 385, 410, 411, 416, 416, 419, 419, 425, 437, 438, 438, 445, 450, 450, 459, 459, 464, 475, 475, 476, 476, 480, 480, 481, 481, 482, 486, 486, 487, 487, 510, 510, 511, 519, 531, 535, 535, 539, 553, 553, 554, 555, 556, 557, 566, 567, 567, 568, 569, 579, 579, 587, 590, 590, 597, 597, 600, 630, 835, 837, 838, 838, 839, 840, 841, 841, 842, 843, 844, 850, 852, 853, 855, 856, 858, 859, 859, 860, 864, 865, 865, 868, 868, 869, 883, 884, 885, 887, 888, 890, 891, 906, 906, 921, 922, 923, 923, 924, 926, 927, 928, 980, 990, 1011, 1012, 1013], "permittivity_that_each_adds": [1.07, 1.26, 1.05, 0.0, 0.09, 0.09, 0.0, 0.03, 0.01, 0.01, 0.0, 0.02, 0.0, 0.01, 0.0, 0.08, 0.19, 0.2, 0.25, 0.58, 0.69, 0.14, 0.35, 1.37, 0.08, 0.0, 0.0, 0.01, 0.0, 0.0, 0.01, 0.0, 0.01, 0.0, 0.0, 0.13, 0.11, 0.02, 0.0, 0.0, 0.0, 0.0, 0.1, 0.02, 0.02, 0.0, 0.0, 0.01, 0.0, 0.0, 0.0, 0.0, 0.0, 0.0, 0.0, 0.0, 0.0, 0.0, 0.0, 0.0, 0.0, 0.0, 0.0, 0.0, 0.0, 0.0, 0.0, 0.0, 0.0, 0.0, 0.0, 0.0, 0.0, 0.01, 0.0, 0.0, 0.01, 0.01, 0.02, 0.03, 0.03, 0.0, 0.82, 0.69, 0.87, 0.0, 0.0, 0.01, 0.18, 0.13, 0.07, 0.04, 0.0, 0.0, 0.0, 0.05, 0.01, 0.0, 0.02, 0.02, 0.36, 0.04, 0.3, 0.35, 0.06, 0.07, 0.0, 0.0, 0.01, 0.01, 0.0, 0.1, 0.12, 0.0, 0.01, 0.01, 0.0, 0.0, 0.01, 0.0, 0.03, 0.0, 0.0, 0.0, 0.0, 0.0, 0.0, 0.0, 0.0, 0.0, 0.0, 0.0, 0.0, 0.0, 0.0, 0.0, 0.13, 0.13, 0.12, 0.0, 0.0, 0.0, 0.0, 0.0, 0.0, 0.0, 0.0, 0.0, 0.0, 0.0, 0.01, 0.01, 0.0, 0.0, 0.0, 0.0, 0.0, 0.0, 0.0, 0.0, 0.0, 0.13, 0.13, 0.11, 0.0, 0.0, 0.0, 0.0, 0.0, 0.0, 0.0, 0.0, 0.0, 0.0, 0.0, 0.0, 0.0, 0.0, 0.0, 0.0, 0.0, 0.0, 0.0, 0.0, 0.0, 0.0, 0.0, 0.0, 0.0, 0.19, 0.02, 0.13, 0.07, 0.01, 0.0, 0.0, 0.04, 0.06, 0.01, 0.02, 0.0, 0.0, 0.0, 0.06, 0.06, 0.0, 0.0, 0.0, 0.04, 0.0, 0.0, 0.0, 0.0, 0.0, 0.0, 0.0, 0.0, 0.0, 0.0, 0.0, 0.0, 0.0, 0.0, 0.0, 0.01, 0.0, 0.07, 0.07, 0.07, 0.01, 0.0, 0.0, 0.0, 0.0, 0.0, 0.0, 0.0], "other_optical_frequencies_cm-1": [], "highest_polar_longitudinal_frequency_cm-1": 1013}, "structure": {"cell": {"a": 11.749, "b": 16.626, "c": 10.156, "beta": 125.18}, "sites": [["Fe", "4a", 0, 0.0005, 0], ["Fe", "4a", 0, 0.1262, 0.7489], ["Fe", "4a", 0.0018, 0.3731, 0.253], ["Fe", "4a", 0.0626, 0.314, 0.6226], ["Fe", "4a", 0.19, 0.0632, 0.3768], ["Fe", "4a", 0.2509, 0.2501, 0.9999], ["Fe", "4a", 0.2519, 0.2495, 0.5013], ["Fe", "4a", 0.3112, 0.437, 0.6244], ["Fe", "4a", 0.4421, 0.1868, 0.3762], ["Fe", "4a", 0.4998, 0.0007, 0.5002], ["Si", "4a", 0.0613, 0.1877, 0.1251], ["Si", "4a", 0.1888, 0.4367, 0.8766], ["Si", "4a", 0.2495, 0.3759, 0.2489], ["Si", "4a", 0.2506, 0.1236, 0.7497], ["Si", "4a", 0.311, 0.0633, 0.1244], ["Si", "4a", 0.4402, 0.3133, 0.8775], ["O", "4a", 0.0016, 0.0976, 0.1177], ["O", "4a", 0.0506, 0.2588, 0.4158], ["O", "4a", 0.0838, 0.208, 0.9837], ["O", "4a", 0.0867, 0.3939, 0.1019], ["O", "4a", 0.1164, 0.4915, 0.4148], ["O", "4a", 0.1355, 0.3458, 0.8781], ["O", "4a", 0.1446, 0.0493, 0.7131], ["O", "4a", 0.1463, 0.0482, 0.9808], ["O", "4a", 0.1472, 0.4382, 0.6924], ["O", "4a", 0.1805, 0.1963, 0.7892], ["O", "4a", 0.2061, 0.1878, 0.3068], ["O", "4a", 0.2308, 0.3542, 0.3928], ["O", "4a", 0.2675, 0.1443, 0.6042], ["O", "4a", 0.2967, 0.3124, 0.6946], ["O", "4a", 0.322, 0.304, 0.211], ["O", "4a", 0.3504, 0.0613, 0.3074], ["O", "4a", 0.3535, 0.4528, 0.0191], ["O", "4a", 0.3544, 0.4509, 0.2865], ["O", "4a", 0.3653, 0.154, 0.1231], ["O", "4a", 0.3843, 0.0084, 0.5872], ["O", "4a", 0.4139, 0.1048, 0.8947], ["O", "4a", 0.417, 0.2945, 0.0187], ["O", "4a", 0.4536, 0.2399, 0.5934], ["O", "4a", 0.4985, 0.4035, 0.8822]], "relaxed_in": "r²SCAN+U (U = 2.5 eV on Fe)", "starting_structure": "a calculated one from the Materials Project"}, "ground_state": {"method": "r²SCAN+U", "program": "dft", "energy_above_hull_meV_per_atom": 42, "magnetic_order": "ferrimagnetic"}, "notes_on_the_results": {"notes": ["Of the 14.4 that the ions add to the mean permittivity, 1.37 comes from the vibration at 124 cm⁻¹ (kinetic energy 70% Fe and 22% O) and 1.26 from that at 78 cm⁻¹ (84% Fe and 12% O). The lowest vibration that adds 0.1 or more is at 75 cm⁻¹ (82% Fe and 14% O), and adds 1.07. The polar vibrations' mean frequency, weighted by what each adds and taken over inverse squares, is 124 cm⁻¹.", "The lowest optical vibration's kinetic energy is 82% Fe and 14% O, and the highest one's 60% O and 39% Si.", "A comparison in PBEsol, with a U of 3.5 eV on Fe, on the crystal relaxed again, gave no result. One of its runs stopped before its end. That relaxation, and any run in PBEsol with phonons or Berry phases, count in this record's times, but not in its values.", "The remaining notes are on the crystal's structure and ground state.", "The crystal's relaxation began in space group Ia-3d with 80 atoms in the primitive cell, and didn't keep that symmetry."]}, "run_times": {"this_property": ["r²SCAN+U finite-difference Γ-point phonons with their ground state (80 atoms, 3×3×3 k-mesh, spin-polarised): 13 h on 16 vCPUs (AMD EPYC).", "r²SCAN+U single point with Berry-phase polarisation, 481 runs (80 atoms, 3×3×3 k-mesh, spin-polarised): 90 s to 8.5 min each on 16 vCPUs, summing to 20 h.", "HSE06 single point (80 atoms, 8 k-points, spin-polarised): 3.3 h on 16 vCPUs (AMD EPYC).", "HSE06 DFPT permittivity and Born charges with their ground state (80 atoms, 8 k-points, further k-points of its own for the field's response, spin-polarised): 59 min on 32 vCPUs (AMD EPYC).", "PBEsol+U single point, 2 runs (80 atoms, 18 k-points, spin-polarised): 68 s to 1.8 min each on 16 vCPUs (AMD EPYC).", "PBEsol+U search for the lowest filling of the orbitals (80 atoms, 8 k-points, spin-polarised, light settings): 3.0 min on 16 vCPUs (AMD EPYC).", "PBEsol+U relaxation, 2 runs (80 atoms, spin-polarised): 3.0 min (18 k-points, 6 steps) and 6.0 min (4×4×4 k-mesh, 2 steps) on 16 vCPUs (AMD EPYC).", "PBEsol+U single point with band energies, 3 runs (80 atoms, 4×4×4 k-mesh, spin-polarised): from 3.8 min (bands at 19 k-points) to 5.2 min (bands at 36 k-points) on 16 vCPUs (AMD EPYC), summing to 13 min.", "PBEsol+U DFPT Γ-point phonons, permittivity and Born charges with their ground state, unfinished (80 atoms, 3×3×3 k-mesh, spin-polarised): 13 h on 32 vCPUs (Intel Xeon).", "Together these used 1008 vCPU-hours."]}}